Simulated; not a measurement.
{"formula": "Na2Ba3PaS6", "space_group": "C2/m", "property": "relaxed structure and formation energy", "method": {"name": "r²SCAN+rVV10", "program": "dft", "known_error": "On compounds of Pa to Cm in our tests, with or without rVV10, it missed over 50 measured formation enthalpies by 0.07 to 0.08 eV per atom and 147 volumes by 2.2% on average. Its competing phases and elements may have used any of our builds. Put on one zero, their energies agreed within 0.13 meV per atom in nine of ten, but about one magnetic run in fifty ended in another state."}, "notes": ["A learned potential took the relaxation's first steps, and DFT finished it. No distortion of lower symmetry was looked for, except any that an order of spins or orbitals brings, so the crystal may be unstable against one.", "The values with spin–orbit coupling rest on a further run, with no atom moved and the spins started along c. All the others leave it out. With Pa to Cm we haven't tested the coupling's effect on the formation energy against measurement, and it can differ much between functionals and between programs.", "The hull is built from a list of measured and predicted phases of these elements, in the same method. Most of those were relaxed by a learned potential and then loosely by DFT, which in a few left the potential's cell as it was.", "In our tests the cohesive energies of Th to Cm missed by up to 1 eV per atom.", "A label such as Ba1 counts that element's sites, in the structure's order.", "The formation energy is relative to bcc Na, bcc Ba, tetragonal Pa and orthorhombic S₈.", "Our list of phases has no other structure of this formula, so none was compared.", "Few compounds of Pa have been made, so a missing competing phase is likelier than usual.", "A partly filled 5f shell has several states in r²SCAN, and a calculation can end in one that is up to 0.1 eV per atom above the lowest, with another gap and another ranking of the magnetic orders.", "The moments on protactinium are the spins alone, without the orbital moment, which opposes the spin and is usually as large or larger. The real moments on protactinium, and their order, may be quite different, or they may vanish.", "Protactinium has no stable isotope, so this crystal is radioactive.", "With spin–orbit coupling a gap in r²SCAN+rVV10 is usually too narrow, so it needn't be nearer the real one than the gap without.", "r²SCAN+rVV10 can choose the wrong magnetic order, or give one to a crystal that really has none."], "caution": "Some of these results are doubtful; see the notes after them.", "values": {"formation_energy_eV_per_atom": -2.045, "energy_above_hull_meV_per_atom": 50, "cohesive_energy_eV_per_atom": 4.9, "band_gap_eV": 0.52, "gap_is_direct": false, "least_direct_gap_eV": 0.54, "density_g_per_cm3": 4.37, "volume_Å3_per_atom": 27.88, "magnetic_order": "ferromagnetic", "kind_of_order_is_decided_in_this_method": false, "net_moment_μB_per_formula_unit": 1.0, "formation_energy_with_spin_orbit_eV_per_atom": -2.045, "band_gap_with_spin_orbit_eV": 0.38, "dimensions_of_bonding": 3, "is_polar": false, "nearest_neighbours_Å": {"Pa–S": 2.78, "Na–S": 2.99, "Ba–S": 3.08}, "neighbours": {"Na": "6 S (2 at 2.99 and 4 at 3.03 Å) [NaS₆ octahedron, angles 80 to 96°]", "Ba1": "6 S (4 at 3.09 and 2 at 3.26 Å) [BaS₆ octahedron, angles 81 to 99°]", "Ba2": "6 S (2 at 3.08, 2 at 3.12 and 2 at 3.22 Å) [BaS₆ octahedron, angles 80 to 96°]", "Pa": "6 S (2 at 2.78 and 4 at 2.79 Å) [PaS₆ octahedron]", "S1": "1 Pa at 2.78 Å, 2 Na at 3.03 Å and 3 Ba (2 at 3.12 and 1 at 3.26 Å)", "S2": "1 Pa at 2.79 Å, 2 Na at 2.99 and 3.03 Å and 3 Ba (1 at 3.08, 1 at 3.09 and 1 at 3.22 Å)"}, "lowest_mixture_of_other_formulas": [{"formula": "BaS", "space_group": "Fm-3m", "share_of_atoms": 0.5, "formation_energy_eV_per_atom": -2.448, "structure_is_from": "the Materials Project"}, {"formula": "Na2PaS3", "space_group": "C2/m", "share_of_atoms": 0.5, "formation_energy_eV_per_atom": -1.742, "structure_is_by_analogy": true}], "energy_above_that_mixture_meV_per_atom": 50}, "structure": {"cell": {"a": 7.455, "b": 12.897, "c": 7.372, "beta": 109.26}, "sites": [["Na", "4g", 0, 0.165, 0], ["Ba", "2c", 0, 0, 0.5], ["Ba", "4h", 0, 0.3258, 0.5], ["Pa", "2b", 0, 0.5, 0], ["S", "4i", 0.2696, 0, 0.2299], ["S", "8j", 0.2298, 0.345, 0.2222]], "relaxed_in": "r²SCAN+rVV10", "before_relaxation": {"source": "a calculated one from the Alexandria database", "space_group": "C2/m", "cell": {"a": 7.539, "b": 13.04, "c": 7.422, "beta": 109.43}, "sites": [["Na", "4g", 0, 0.1649, 0], ["Ba", "2c", 0, 0, 0.5], ["Ba", "4h", 0, 0.3267, 0.5], ["Pa", "2b", 0, 0.5, 0], ["S", "4i", 0.2727, 0, 0.2274], ["S", "8j", 0.2277, 0.3469, 0.2218]]}}, "notes_on_the_results": {"notes": ["Through its 6 S, Na shares edges with 3 Na, 6 Ba and 3 Pa, and corners with 6 Ba. Through its 6 S, each Ba shares edges with 4 Na, 6 Ba and 2 Pa, and corners with 4 Na and 2 Pa. Through its 6 S, Pa shares edges with 6 Na and 6 Ba, and corners with 6 Ba.", "The magnetic order is undecided, since the lowest states are too close to rank with confidence. The spins lie 7.4 Å or more apart and hardly couple, so they would be paramagnetic at all but the lowest temperatures.", "The gap depends on the order: in r²SCAN+rVV10 and on the same k-points, another state, with opposed spins and no net moment, has a gap that is 0.06 eV wider.", "The band gap is indirect, from Γ to the zone-boundary point k = (0.5, 0.5, −0.5). Both edges of the gap belong to the majority spin. The least direct gap within one spin lies at the zone-boundary point k = (0, 1, 0). r²SCAN puts the filled 5f levels of protactinium too high and the empty ones too low, so the real gap may be much wider than r²SCAN's. Here k is in the reciprocal axes of the conventional cell.", "Spin–orbit coupling changes the gap by at most a third, and on average narrows the direct gaps by under a third of the least one, so the bands are taken not to be inverted by it."]}, "run_times": {"relaxation_and_ground_state": ["The learned potential PET-MAD, first guess at the structure, which DFT may not use (12 atoms): 11 s on 4 vCPUs (AMD EPYC).", "r²SCAN+rVV10 single point (12 atoms, 3×3×3 k-mesh, spin-polarised): 99 s on 4 vCPUs (Intel Xeon).", "r²SCAN+rVV10 relaxation (12 atoms, 4×4×4 k-mesh, spin-polarised, 5 steps): 29 s on 16 vCPUs (Intel Xeon).", "r²SCAN+rVV10 single point, 9 runs (spin-polarised): from 7 s (24 atoms, 20 k-points, light settings) to 58 s (24 atoms, 90 k-points) on 16 vCPUs, summing to 2.8 min.", "r²SCAN+rVV10 single point, 4 runs (12 atoms, light settings): from 22 s (36 k-points) to 43 s (40 k-points, spin-polarised) on 4 vCPUs (Intel Xeon), summing to 1.9 min.", "r²SCAN+rVV10 single point with band energies, 4 runs (12 atoms, spin-polarised): from 10 s (180 k-points, bands at 33 k-points) to 45 s (180 k-points, bands at 147 k-points) on 16 vCPUs, summing to 1.9 min.", "r²SCAN+rVV10+SOC single point with band energies, 2 runs (12 atoms, 36 k-points): 26 s (bands at 14 k-points) and 42 s (with a search for the band edges over many further k-points) on 16 vCPUs (Intel Xeon).", "Together these used 1.9 vCPU-hours."]}}